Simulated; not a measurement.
{"formula": "TbCuSi", "space_group": "P6_3/mmc", "property": "electric field gradients and quadrupole couplings", "method": {"name": "r²SCAN", "program": "our DFT code", "known_error": "In our tests on 74 crystals, 83 quadrupole couplings of various elements lay typically 10% from the measured ones, and within 25% four times in five, though small ones can be far off."}, "notes": ["The gradients are for atoms at rest. Vzz is the tensor's principal value of largest size. A coupling is the size of eQVzz/h, for the isotope's tabulated quadrupole moment Q (Stone, IAEA, INDC(NDS)-0833, 2021).", "In our tests on five metals of lanthanides with 4f in the core, each relaxed in both codes, our DFT code's and VASP's gradients at atoms other than the lanthanide and Pt differed by up to a quarter, and small ones and their asymmetries by more.", "Any hyperfine field from the 4f moments of Tb is left out.", "The remaining notes are on the crystal's structure and ground state.", "Tb is calculated as trivalent, with its 4f electrons held in the core, so their moment and levels are left out. Its PAW file is pslibrary's, regenerated with an added f projector that was set by agreement with VASP."], "caution": "Some of these results are doubtful; see the notes after them.", "values": {"sites": {"Tb": {"Vzz_1e21_V_per_m2": null}, "Cu": {"Vzz_1e21_V_per_m2": 7.64, "asymmetry": 0.0, "Vzz_axis": "along c", "isotope": "63Cu", "quadrupole_coupling_size_MHz": 40.6, "highest_NQR_line_MHz": 20.3}, "Si": {"Vzz_1e21_V_per_m2": 0.22, "asymmetry": 0.0}}}, "structure": {"cell": {"a": 4.114, "c": 7.636}, "sites": [["Tb", "2a", 0, 0, 0], ["Cu", "2c", "1/3", "2/3", 0.25], ["Si", "2d", "1/3", "2/3", 0.75]], "relaxed_in": "r²SCAN", "starting_structure": "a calculated one from the Materials Project"}, "ground_state": {"method": "r²SCAN", "program": "our DFT code", "energy_above_hull_meV_per_atom": 0, "magnetic_order_without_4f_moments": "none"}, "notes_on_the_results": {"notes": ["In 10²¹ V/m², Vzz comes out as −3.29 (asymmetry 0.00) at Tb. That isn't given as a value, since the 4f electrons are frozen as a round shell, which leaves out their own gradient.", "By Löwdin's projections, Cu's d orbitals hold 9.68 electrons, and dxy + dx²−y² − (dxz + dyz)/2 − dz² is −0.06, with z along the axis of Vzz. These counts move charge from anions to cations, so they compare only between sites with like neighbours, and to about 0.03 electron. A positive imbalance makes Vzz more positive, but uneven p orbitals, which aren't counted, often outweigh it.", "At Si, a coarser mesh of k-points may change the gradient by up to a quarter, or by 0.04 × 10²¹ V/m² where it is small.", "The remaining notes are on the crystal's structure and ground state.", "Learned potentials relaxed some other structures of this formula and put them higher, and DFT didn't calculate them, so one may still be lower."]}, "run_times": {"this_property": ["Our DFT code, r²SCAN single point with electric field gradients (6 atoms, 4,400 k-points): 9 s on 16 vCPUs (AMD EPYC).", "Our DFT code, r²SCAN single point with electric field gradients (6 atoms, 2,304 k-points): 19 s on 4 vCPUs (AMD EPYC).", "Our DFT code, r²SCAN single point (6 atoms, 1,008 k-points): 14 s on 4 vCPUs (AMD EPYC).", "Together these used 4.6 vCPU-minutes."]}}